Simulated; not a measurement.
{"formula": "Mg2Rh3O8", "space_group": "C2/m", "property": "band gap", "method": {"name": "HSE06, without phonons or spin–orbit coupling", "program": "dft", "known_error": "In our one test on a magnet of a 4d or 5d metal HSE06's gap was about 2 eV wider than the measured one, and in 44 magnetic insulators of 3d metals it missed by 0.7 eV on average."}, "notes": ["Whether the gap is direct is judged in the zone of the magnetic cell, which is twice as large as the crystal's primitive cell and folds its bands.", "An atomic sphere holds only a third to three quarters of a 4d or 5d ion's spin.", "The remaining notes are on the crystal's structure and ground state.", "Without a U, r²SCAN can turn an insulating oxide or halide with moments into a metal.", "r²SCAN can give a metal moments that are too large, or that the real one lacks, and can choose the wrong order."], "caution": "Some of these results are doubtful; see the notes after them.", "structure": {"cell": {"a": 9.676, "b": 5.94, "c": 5.183, "beta": 100.89}, "sites": [["Mg", "4i", 0.2902, 0, 0.9195], ["Rh", "2a", 0, 0, 0], ["Rh", "4h", 0, 0.2563, 0.5], ["O", "4i", 0.1016, 0, 0.3723], ["O", "4i", 0.3943, 0, 0.6202], ["O", "8j", 0.121, 0.2298, 0.8602]], "relaxed_in": "r²SCAN", "starting_structure": "a calculated one from the Alexandria database"}, "values": {"band_gap_eV": 0.68, "gap_type": "indirect", "least_direct_gap_eV": 0.81, "sizes_of_the_largest_moments_within_atomic_spheres_μB": {"Rh": 0.53, "O": 0.4}}, "ground_state": {"method": "r²SCAN", "program": "dft", "energy_above_hull_meV_per_atom": 106, "band_gap_eV": 0.0, "magnetic_order": "antiferromagnetic", "kind_of_order_is_decided_in_this_method": false}, "notes_on_the_results": {"notes": ["HSE06 can hold up moments and open a false gap in a compound of a 4d or 5d metal that is really a metal, as many ruthenates and molybdates are.", "The structure was relaxed as a metal's, since r²SCAN leaves it no gap.", "The remaining notes are on the crystal's structure and ground state.", "Another structure of this formula, one built by analogy in space group P6_3mc, lies 36 meV per atom below the crystal.", "The magnetic order is undecided, since the lowest states are too close to rank with confidence.", "The ground state leaves out spin–orbit coupling, which is strong on Rh, and can change or remove the moments, and with them the order and any gap."]}, "run_times": {"this_property": ["HSE06 single point with band energies, 2 runs (26 atoms, 60 k-points, spin-polarised): 2.8 min (bands at 14 k-points) and 3.2 min (bands at 5 k-points) on 16 vCPUs (AMD EPYC).", "HSE06 single point with band energies (26 atoms, 60 k-points, bands at 14 k-points, spin-polarised): 1.7 min on 32 vCPUs (AMD EPYC).", "PBEsol+U single point, 8 runs (26 atoms, 12 k-points, spin-polarised): 8 to 17 s each on 4 vCPUs (AMD EPYC), summing to 1.7 min.", "PBEsol+U search for the lowest filling of the orbitals (26 atoms, 12 k-points, spin-polarised, light settings): 2.4 min on 4 vCPUs (AMD EPYC).", "Together these used 2.8 vCPU-hours."]}}